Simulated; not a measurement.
{"formula": "CdGeN2", "space_group": "I-42d", "property": "point defect", "of": {"defect": "interstitial Ge"}, "method": {"name": "HSE06 supercell at one k-point, with the atoms held where r²SCAN left them after a search in PBEsol, and corrected for its size", "program": "VASP 6.6.1, with our DFT code for the band gap and the permittivities, and pydefect 0.10.1 for the correction"}, "notes": ["Charges from +4 to 0 were calculated, in a supercell of 64 atoms whose images lie 9.8 Å apart. There, at one mean-value k-point, away from Γ, VASP relaxed 19 defect structures with PBEsol, and then, with r²SCAN, the best at each charge that the defect held. A relaxation stops, often at its first step in the second functional, once it is predicted to gain under 4 meV more in the first or 8 meV in the second, and that gain is counted. One that runs out of steps may have up to 50 meV left. The size correction (after Kumagai and Oba) uses a static permittivity of 11.3 to 12.5 by axis.", "Only its likeliest places were calculated, so a lower one may have been missed. Only the nearest neighbours are listed, so longer bonds may be left out.", "A shallow level's depth isn't the hybrid's own, since the model takes its mass and permittivity from the study in r²SCAN.", "The remaining notes are on the crystal's structure and ground state.", "The gap in r²SCAN is typically 20 to 30% too narrow, by our tests."], "caution": "Some of these results are doubtful; see the notes after them.", "values": {"host_band_gap_eV": 2.02, "stable_charges": [4, 2, 1, 0], "further_charges_may_be_stable": true, "transition_levels": [{"charges": "+4/+2", "above_valence_band_eV": 0.95, "below_conduction_band_eV": 1.08}, {"charges": "+2/+1", "above_valence_band_eV": 1.96, "below_conduction_band_eV": 0.06, "kind": "shallow donor"}, {"charges": "+1/0", "above_valence_band_eV": 2.01, "below_conduction_band_eV": 0.02, "kind": "shallow donor"}]}, "structure": {"cell": {"a": 4.92, "c": 8.624}, "sites": [["Cd", "4a", 0, 0, 0], ["Ge", "4b", 0, 0, 0.5], ["N", "8d", 0.3186, 0.25, 0.125]], "relaxed_in": "r²SCAN", "starting_structure": "a calculated one from the Materials Project"}, "ground_state": {"method": "r²SCAN", "program": "our DFT code", "energy_above_hull_meV_per_atom": 10, "magnetic_order": "none"}, "notes_on_the_results": {"notes": ["VASP then ran HSE06 on four of the defect's structures and on the perfect cell, with the atoms held. Those are the states that were stable in r²SCAN or might become so, and the hybrid hasn't tested any other charge. The valence-band top is the perfect cell's highest level, moved by r²SCAN's step from its k-point to the true top, and the gap of 2.0 eV is HSE06's by our DFT code.", "As the Fermi level rises through the gap, the defect's charge goes from +4 to +2, then +1, then 0. (+4/+2) lies 0.95 eV above the valence-band top and 1.08 eV below the conduction-band bottom. It takes more than one electron at once, but there the charge +3 lies 0.00 eV higher, so near that a negative U isn't shown. (+2/+1) is shallow: no deeper state of its electron was found, and a hydrogen-like model with a calculated band mass of 0.16 free-electron masses binds it by roughly 0.063 eV. (+1/0) is shallow: no deeper state of its electron was found, and a hydrogen-like model with a calculated band mass of 0.16 free-electron masses binds it by roughly 0.016 eV. No negative state was found to be stable in the gap.", "Counting from the valence-band top, the study from r²SCAN's energies, in the same gap, has (+4/+3) at 0.88 eV; (+3/+2) at 1.01 eV; (+2/+1) shallow, about 0.063 eV from the conduction-band bottom by a hydrogen-like model; (+1/0) shallow, about 0.016 eV from the conduction-band bottom by a hydrogen-like model.", "At a charge of +2, it has 3 N at 1.93 to 2.05 Å, and one Cd atom has moved 0.8 Å away from it. At a charge of +4, it has 4 N at 1.93 Å, and one Cd atom has moved 0.9 Å away from it.", "In HSE06 some of the charge is in a band at a charge of +1, so that state is left out.", "No run was made at a negative charge, since the search stops where PBEsol shows no level of the defect's own for more electrons, so such a state isn't ruled out. No search was made for a distortion that traps its electron on the host's atoms, and one so light is taken to stay free.", "These further numbers aren't settled. A state at a charge of +1 isn't counted, since some of the charge is in a band. If it is counted, then by HSE06's own states, at +4, +3, +2 and +1, (+2/+1) lies 0.61 eV inside the conduction band. The energy of so spread an electron depends on the cell. At its one k-point, the perfect crystal's lowest empty level lies 1.16 eV above the conduction-band bottom, and the electron gains up to 0.16 eV by exchange with itself.", "The remaining notes are on the crystal's structure and ground state.", "The crystal lies 10 meV per atom above another structure of this formula, one from the Materials Project in space group Pna2_1."], "on_the_method": {"known_error": "This sort of defect wasn't checked systematically, but donors' levels deeper than 0.1 eV were 0.3 eV from measured ones on average, and anion vacancies' 0.5 eV."}}, "run_times": {"this_property": ["Our DFT code, r²SCAN single point (8 atoms, 5×5×5 k-mesh): 8 s on 4 vCPUs (AMD EPYC).", "Our DFT code, HSE06 single point with band energies (8 atoms, 128 k-points, bands at 1 k-point): 18 s on 16 vCPUs (AMD EPYC).", "Our DFT code, r²SCAN single point with band energies (8 atoms, 6×6×6 k-mesh, bands at 4 k-points): 10 s on 4 vCPUs (AMD EPYC).", "Our DFT code, r²SCAN DFPT Γ-point phonons, permittivity and Born charges with their ground state (8 atoms, 200 k-points, 600-point k-mesh for the density and further k-points of its own for the field's response): 42 s on 16 vCPUs (AMD EPYC).", "pydefect, finite-size charge corrections, 22 runs: 2 to 3 s each on 4 vCPUs, summing to 51 s.", "Its runs, timed or not, include those on the perfect crystal, and the semilocal search for the defect's structures."]}}